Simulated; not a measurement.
{"formula": "Sr2Zn2O2TeS", "space_group": "P3m1", "property": "spin–orbit splittings at the band edges", "method": {"name": "r²SCAN with spin–orbit coupling", "program": "our DFT code", "known_error": "In our tests on 11 semiconductors with no atom heavier than tellurium, r²SCAN's split-off energies were typically 5% under the measured ones (in Carrier and Wei, arXiv:cond-mat/0403409), while its gaps are usually too narrow, and its spin splittings have had only one test against measurement (Sakano et al., arXiv:1205.3005)."}, "notes": ["The bands, and so the gap, were made self-consistent with spin–orbit coupling, with no atom moved.", "The remaining notes are on the crystal's structure and ground state.", "The gap of an oxide of Zn, Cd, In or tetravalent Sn in r²SCAN is often half the real one.", "With spin–orbit coupling a gap in r²SCAN is usually too narrow, so it needn't be nearer the real one than the gap without."], "structure": {"cell": {"a": 4.063, "c": 11.906}, "sites": [["Sr", "1a", 0, 0, 0], ["Sr", "1b", "1/3", "2/3", 0.4688], ["Zn", "1c", "2/3", "1/3", 0.2556], ["Zn", "1c", "2/3", "1/3", 0.7865], ["O", "1c", "2/3", "1/3", 0.4139], ["O", "1c", "2/3", "1/3", 0.9453], ["Te", "1a", 0, 0, 0.6895], ["S", "1b", "1/3", "2/3", 0.1912]], "relaxed_in": "r²SCAN", "starting_structure": "a calculated one from the Open Quantum Materials Database"}, "values": {"r²SCAN_gap_without_the_coupling_eV": 1.14, "r²SCAN_gap_with_the_coupling_eV": 0.86, "valence_top_at": "Γ", "conduction_bottom_at": "Γ", "valence_spin_splitting_meV": 0, "valence_spin_splitting_coefficient_α_eV_Å": "under 0.05", "conduction_spin_splitting_meV": 0, "conduction_spin_splitting_coefficient_α_eV_Å": "under 0.05"}, "ground_state": {"method": "r²SCAN", "program": "our DFT code", "energy_above_hull_meV_per_atom": 26, "magnetic_order": "none"}, "repeats": [{"of": "a study of the band edges with spin–orbit coupling", "report": ["VASP calculated the crystal again in r²SCAN with spin–orbit coupling, self-consistently and with no atom moved. VASP's levels were taken at the k-points of our DFT code's edges. The bands without the coupling are our DFT code's, and so is the finding of which levels have opposed spins.", "Band gap with the coupling: 0.84 eV, direct, at Γ.", "Without the coupling, neither edge is a threefold level that lies clear of the other bands, so no split-off energy is given.", "Spins at the valence edge: the band's two branches lie within 1 meV of each other. Near Γ they have no splitting that is linear in k, or one with a coefficient under 0.05 eV Å.", "Spins at the conduction edge: the band's two branches lie within 1 meV of each other. Near Γ they have no splitting that is linear in k, or one with a coefficient under 0.05 eV Å. The fit gives about 0.013, which is too small for this tool to resolve."]}], "notes_on_the_results": {"notes": ["Without the coupling, neither edge is a threefold level that lies clear of the other bands, so no split-off energy is given.", "Spins at the valence edge: the band's two branches lie within 1 meV of each other. Near Γ they have no splitting that is linear in k, or one with a coefficient under 0.05 eV Å.", "Spins at the conduction edge: the band's two branches lie within 1 meV of each other. Near Γ they have no splitting that is linear in k, or one with a coefficient under 0.05 eV Å. The fit gives about 0.013, which is too small to be resolved here."]}, "run_times": {"this_property": ["Our DFT code, r²SCAN+SOC single point with band energies (8 atoms, 72 k-points, with a search for the band edges over many further k-points): 18 s on 16 vCPUs (AMD EPYC)."]}}